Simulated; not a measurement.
{"formula": "Ti2NiPdSn2", "space_group": "Pm", "property": "relaxed structure and formation energy", "method": {"name": "r²SCAN", "program": "dft", "known_error": "On alloys and other crystals with few anions or none in our tests, it missed measured formation enthalpies by 0.05 eV per atom and volumes by 1.5% on average. Its competing phases and elements may have used any of our builds. Put on one zero, their energies agreed within 0.13 meV per atom in nine of ten, but about one magnetic run in fifty ended in another state."}, "notes": ["A learned potential took the relaxation's first steps, and DFT finished it. No distortion of lower symmetry was looked for, except any that an order of spins or orbitals brings, so the crystal may be unstable against one.", "The values with spin–orbit coupling rest on a further run, with no atom moved. All the others leave it out.", "The hull is built from a list of measured and predicted phases of these elements, in the same method. Most of those were relaxed by a learned potential and then loosely by DFT, which in a few left the potential's cell as it was.", "In our tests the cohesive energies of 22 transition metals missed by 0.4 eV per atom on average, and a compound carries its elements' errors in proportion.", "A label such as Ti1 counts that element's sites, in the structure's order.", "Our list of phases has no other structure of this formula, so none was compared.", "In an intermetallic compound, boride, carbide or silicide of a transition metal, the gap in r²SCAN can be too wide as well as too narrow."], "caution": "Some of these results are doubtful; see the notes after them.", "structure": {"cell": {"a": 7.41, "b": 4.264, "c": 14.17, "beta": 99.78}, "sites": [["Ti", "1a", 0, 0, 0], ["Ti", "1a", 0.2419, 0, 0.7488], ["Ti", "1a", 0.4896, 0, 0.489], ["Ti", "1a", 0.752, 0, 0.249], ["Ti", "1b", 0.2381, 0.5, 0.2474], ["Ti", "1b", 0.4841, 0.5, 0.9954], ["Ti", "1b", 0.7409, 0.5, 0.7454], ["Ti", "1b", 0.9909, 0.5, 0.4886], ["Ni", "1a", 0.0569, 0, 0.1856], ["Ni", "1a", 0.3018, 0, 0.9348], ["Ni", "1a", 0.8061, 0, 0.4287], ["Ni", "1b", 0.3024, 0.5, 0.4283], ["Pd", "1a", 0.5531, 0, 0.6818], ["Pd", "1b", 0.0536, 0.5, 0.6827], ["Pd", "1b", 0.5564, 0.5, 0.1845], ["Pd", "1b", 0.8056, 0.5, 0.9351], ["Sn", "1a", 0.1193, 0, 0.37], ["Sn", "1a", 0.3597, 0, 0.1199], ["Sn", "1a", 0.6077, 0, 0.8733], ["Sn", "1a", 0.8641, 0, 0.6113], ["Sn", "1b", 0.1247, 0.5, 0.874], ["Sn", "1b", 0.3623, 0.5, 0.6112], ["Sn", "1b", 0.6187, 0.5, 0.3744], ["Sn", "1b", 0.8779, 0.5, 0.1253]], "relaxed_in": "r²SCAN", "before_relaxation": {"source": "a calculated one from the Open Quantum Materials Database", "space_group": "Pm", "cell": {"a": 7.448, "b": 4.285, "c": 14.243, "beta": 99.79}, "sites": [["Ti", "1a", 0, 0, 0], ["Ti", "1a", 0.2426, 0, 0.749], ["Ti", "1a", 0.4892, 0, 0.4892], ["Ti", "1a", 0.751, 0, 0.2491], ["Ti", "1b", 0.2373, 0.5, 0.2475], ["Ti", "1b", 0.4846, 0.5, 0.9955], ["Ti", "1b", 0.7415, 0.5, 0.7455], ["Ti", "1b", 0.9906, 0.5, 0.4889], ["Ni", "1a", 0.0561, 0, 0.1858], ["Ni", "1a", 0.3024, 0, 0.9348], ["Ni", "1a", 0.8054, 0, 0.4289], ["Ni", "1b", 0.3016, 0.5, 0.4285], ["Pd", "1a", 0.5537, 0, 0.682], ["Pd", "1b", 0.0542, 0.5, 0.6829], ["Pd", "1b", 0.5557, 0.5, 0.1846], ["Pd", "1b", 0.8062, 0.5, 0.9351], ["Sn", "1a", 0.1185, 0, 0.3703], ["Sn", "1a", 0.359, 0, 0.1199], ["Sn", "1a", 0.6083, 0, 0.8734], ["Sn", "1a", 0.8645, 0, 0.6116], ["Sn", "1b", 0.1255, 0.5, 0.8741], ["Sn", "1b", 0.3627, 0.5, 0.6114], ["Sn", "1b", 0.6181, 0.5, 0.3747], ["Sn", "1b", 0.8773, 0.5, 0.1254]]}}, "values": {"formation_energy_eV_per_atom": -0.596, "energy_above_hull_meV_per_atom": 12, "cohesive_energy_eV_per_atom": 4.7, "band_gap_eV": 0.34, "gap_is_direct": false, "least_direct_gap_eV": 0.43, "density_g_per_cm3": 7.5, "volume_Å3_per_atom": 18.38, "magnetic_order": "none", "formation_energy_with_spin_orbit_eV_per_atom": -0.596, "band_gap_with_spin_orbit_eV": 0.32, "least_direct_gap_with_spin_orbit_eV": 0.42, "dimensions_of_bonding": 3, "is_polar": true, "nearest_neighbours_Å": {"Ti–Ni": 2.51, "Ni–Sn": 2.55, "Ti–Pd": 2.62}, "neighbours": {"Ti1, Ti4 and Ti6": "2 Ni at 2.51 to 2.59 Å, 2 Pd at 2.64 to 2.66 Å and 6 Sn at 2.91 to 3.17 Å", "Ti2": "1 Ni at 2.60 Å, 3 Pd (2 at 2.63 and 1 at 2.64 Å) and 6 Sn at 2.97 to 3.13 Å", "Ti3 and Ti8": "3 Ni at 2.59 to 2.63 Å, 1 Pd at 2.69 to 2.71 Å and 6 Sn at 2.94 to 3.01 Å", "Ti5": "3 Ni (1 at 2.53 and 2 at 2.59 Å), 1 Pd at 2.66 Å and 6 Sn at 2.92 to 3.08 Å", "Ti7": "4 Pd (3 at 2.62 and 1 at 2.65 Å) and 6 Sn (2 at 3.07, 2 at 3.09 and 2 at 3.11 Å)", "Ni1, Ni2, Ni3 and Ni4": "4 Ti at 2.51 to 2.63 Å and 4 Sn at 2.55 to 2.60 Å", "Pd1, Pd2, Pd3 and Pd4": "4 Ti at 2.62 to 2.71 Å and 4 Sn at 2.65 to 2.68 Å", "Sn1": "4 Ni (1 at 2.57, 2 at 2.59 and 1 at 2.60 Å) and 6 Ti (1 at 2.96, 3 at 2.97 and 2 at 2.98 Å)", "Sn2, Sn5 and Sn8": "2 Ni at 2.57 to 2.58 Å, 2 Pd at 2.65 to 2.67 Å and 6 Ti at 2.91 to 3.17 Å", "Sn3, Sn4 and Sn6": "1 Ni at 2.55 to 2.56 Å, 3 Pd at 2.65 to 2.68 Å and 6 Ti at 2.97 to 3.15 Å", "Sn7": "3 Ni at 2.59 Å, 1 Pd at 2.65 Å and 6 Ti at 2.94 to 3.08 Å"}, "lowest_mixture_of_other_formulas": [{"formula": "TiNiSn", "space_group": "F-43m", "share_of_atoms": 0.5, "formation_energy_eV_per_atom": -0.581, "structure_is_from": "the Materials Project"}, {"formula": "TiPdSn", "space_group": "F-43m", "share_of_atoms": 0.5, "formation_energy_eV_per_atom": -0.635, "structure_is_from": "the Materials Project"}], "energy_above_that_mixture_meV_per_atom": 12}, "notes_on_the_results": {"notes": ["With a gap as narrow as this crystal's, r²SCAN can put the wrong valley lowest, as it does in Ge.", "The formation energy is relative to ω-Ti (lower in r²SCAN than its usual form), ferromagnetic fcc Ni, fcc Pd (ferromagnetic in r²SCAN, unlike the real metal; the moments lower that metal by about 10 meV per Pd atom) and grey Sn.", "No moments survive from a start with parallel spins.", "The band gap is indirect, from Γ to the zone-boundary point k = (0.5, 0.5, −0.5). The least direct gap lies at Γ. Here k is in the reciprocal axes of the conventional cell."]}, "run_times": {"relaxation_and_ground_state": ["The learned potential PET-OMat, first guess at the structure, which DFT may not use (24 atoms): 9 s on 4 vCPUs (Intel Xeon).", "r²SCAN single point, 4 runs (24 atoms): from 18 s (100 k-points) to 25 s (96 k-points) on 16 vCPUs (AMD EPYC), summing to 85 s.", "r²SCAN single point, 2 runs (24 atoms, 30 k-points): 32 s (light settings) and 34 s on 4 vCPUs (AMD EPYC).", "r²SCAN relaxation (24 atoms, 40 k-points, 4 steps): 33 s on 16 vCPUs (AMD EPYC).", "r²SCAN single point with band energies, 2 runs (24 atoms, 60 k-points): 26 s (bands at 20 k-points) and 54 s (bands at 111 k-points) on 16 vCPUs (AMD EPYC).", "r²SCAN+SOC single point with band energies (24 atoms, 30 k-points, bands at 11 k-points): 71 s on 16 vCPUs (AMD EPYC).", "Together these used 77 vCPU-minutes."]}}